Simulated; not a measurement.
{"material": "P6₃/mmc Be(0001) on I4/mcm Ta₂Ni(101)", "family": "joints between two conductors", "design": {"substrate": "Ta2Ni", "film": "Be", "fit": 1}, "method": "One abrupt interface between two stoichiometric slabs in vacuum, at 0 K, with the film strained to the substrate. Indices are on the axes of each space group's standard setting. Each crystal was relaxed beforehand in r²SCAN+rVV10 in VASP. The learned potential PET-MAD ranked its faces and endings, and with D3 chose the arrangement, and but for magnetic metals and some other magnets set the film's thinning and inner displacements and each slab's far face, which DFT holds as they are. r²SCAN+rVV10 in our DFT code (PAW, 480 eV, dipole correction) relaxed up to 6 Å on each side of the interface, and the same atoms of each slab alone, for up to three pairs of endings. The values are those of the pair with the highest work of separation less the cost of its two cuts, which is the potential's less what the bare slabs gain in DFT.", "check_against_measurements": {"summary": "The works were compared with published values for 30 pairs. The 6 pairs of solid elements, whose values rest on estimated surface energies, were 0.27 J/m² off (root mean square), but the 24 of a metal on a carbide, nitride or boride, mostly measured as liquid drops and then raised by 28% (the median by which the solid metals' calculated surface energies exceed their liquids' measured surface tensions), were 1.3 J/m² too high on average, and their differences hardly beat predicting none (1.15 against 1.26 J/m²). The work functions of 41 faces, nearly all of elements, were 0.31 eV off, and 0.11 eV too low on average. Works between other compounds, and the distance, are unchecked. About a fifth of the library was added after this comparison: most of its magnets, ordered alloys and semimetals, every crystal of over 24 atoms, and those with Pr, Nd or a noble gas.", "properties": {"work of separation": {"bar": "missed, with an error in a change of 1.18 J/m², against a bar of 0.45 and 1.44 for predicting no change", "least_change_taken_as_resolved": "1.45 J/m²"}, "contact potential": {"bar": "missed, with an error in a change of 0.41 eV, against a bar of 0.30 and 0.82 for predicting no change", "least_change_taken_as_resolved": "0.45 eV"}}}, "warnings": ["Nothing tests how far the two crystals would react in time, or whether this interface could be grown. Other faces, endings or oxygen contents can give very different values."], "caution": "Some of these results are doubtful; see the notes after them.", "substrate": {"formula": "Ta2Ni", "space_group": "I4/mcm", "lattice_lengths_A": [6.167, 6.167, 4.831], "face": "(101)", "cells_in_the_ending": 1, "outer_planes_before_relaxing": "Ta, Ni at 0.3 Å, Ta at 0.7 Å, Ta at 1.9 Å", "on_the_relaxed_bare_face": "each element's outermost atom lies at a depth of 0.0 Å for Ta and 0.1 Å for Ni", "bare_work_function_eV": 4.45}, "film": {"formula": "Be", "space_group": "P6_3/mmc", "lattice_lengths_A": [2.261, 2.261, 3.574], "face": "(0001)", "cells_in_the_ending": 1, "outer_planes_before_relaxing": "Be, Be at 1.8 Å", "note": "The lattice lengths are the unstrained crystal's, and the bare levels the strained film's.", "bare_work_function_eV": 5.41}, "fit": "16 cells of Be(0001) on 3 of Ta₂Ni(101), with [10-10] along [10-1], in 72.5 Å² and 159 atoms; the film is strained by +2.3% and +0.0% in the plane and +0.1% along its normal", "values": {"work_of_separation_J_per_m2": 4.22, "shortest_distance_across_A": 2.1, "contact_potential_eV": 0.96}, "standard_errors": {}, "definitions": {"work_of_separation_J_per_m2": "The energy to part the interface into two relaxed slabs, with the film still strained.", "shortest_distance_across_A": "The shortest distance between an atom of the substrate and one of the film.", "contact_potential_eV": "The film's work function less the substrate's, on the bare faces that join."}, "search": ["the learned potential PET-MAD, with D3's dispersion, relaxed 48 placings of 3 pairs of endings, and has a work of separation of 4.39 J/m² for this one", "Ta₂Ni ends, before relaxing and in one cell of its face, in Ta, Ni at 0.3 Å, Ta at 0.7 Å, Ta at 1.9 Å", "Be ends, before relaxing and in one cell of its face, in Be, Be at 1.8 Å"], "other_endings": ["in the same DFT with Ta₂Ni ending in Ta, Ta at 1.2 Å, Ni at 1.6 Å, Ta at 1.9 Å, which ranks 0.64 J/m² behind: contact potential +1.96 eV and work of separation 3.84 J/m², with a bare work function of 3.45 eV for Ta₂Ni and Be–Ni nearest across (its joined cell's furthest atom, of Be, moved 2.23 Å; less sure, for a rearranged joined cell)", "in the same DFT with Ta₂Ni ending in Ni, Ta at 0.3 Å, Ta at 1.6 Å, Ni at 1.9 Å, which ranks 0.70 J/m² behind: contact potential +1.43 eV and work of separation 3.77 J/m², with a bare work function of 3.98 eV for Ta₂Ni and Be–Ni nearest across (its joined cell's furthest atom, of Be, moved 1.69 Å; less sure, for a rearranged joined cell and the start of a reaction or of mixing)"], "bonding": "shortest distance across 2.10 Å (Be–Ni, the film's atom first); contacts within 1.17 times their covalent radii and 0.7 Å of both atoms' shortest: Be–Ni 13.8 per nm² at 2.10–2.56 Å, Be–Ta 40.0 per nm² at 2.28–3.07 Å", "structure": {"cell_A": [[6.156, 4.846, 0.0], [-8.799, 4.846, 0.0], [0.0, 0.0, 35.84]], "symbols": "Ta Ni Ta Ta Ni Ta Ta Ni Ta Ta Ni Ta Ta Ni Ta Ta Ni Ta Ta Ni Ta Ta Ni Ta Ta Ni Ta Ta Ni Ta Ta Ni Ta Ta Ni Ta Ta Ni Ta Ta Ni Ta Ta Ni Ta Ta Ni Ta Ta Ni Ta Ta Ni Ta Ta Ni Ta Ta Ni Ta Ta Ni Ta Be Be Be Be Be Be Be Be Be Be Be Be Be Be Be Be Be Be Be Be Be Be Be Be Be Be Be Be Be Be Be Be Be Be Be Be Be Be Be Be Be Be Be Be Be Be Be Be Be Be Be Be Be Be Be Be Be Be Be Be Be Be Be Be Be Be Be Be Be Be Be Be Be Be Be Be Be Be Be Be Be Be Be Be Be Be Be Be Be Be Be Be Be Be Be Be", "substrate_atoms": 63, "positions_from_the_learned_potential_A": [[0.24, 5.39, 6.62], [-2.26, 5.98, 6.76], [-1.03, 8.25, 7.24], [-4.77, 2.84, 8.32], [-3.5, 5.09, 8.68], [-1.04, 5.78, 8.99], [-1.02, 8.27, 10.22], [-4.69, 4.16, 10.55], [-3.42, 6.41, 10.91], [-1.0, 5.82, 12.1], [0.28, 8.07, 12.44], [-2.21, 8.78, 12.79], [-3.38, 6.43, 13.97], [-0.89, 7.14, 14.34], [-5.77, 4.54, 14.67], [-2.18, 8.82, 15.88], [-2.06, 6.17, 16.2], [0.45, 6.95, 16.59], [-5.76, 4.65, 17.79], [-3.31, 5.34, 18.14], [-1.9, 7.51, 18.28], [-4.75, 5.39, 6.62], [-7.24, 5.98, 6.76], [2.79, 3.41, 7.24], [-3.6, 7.68, 8.32], [-8.48, 5.09, 8.68], [-6.02, 5.78, 8.99], [2.79, 3.42, 10.22], [5.28, 4.16, 10.55], [0.4, 1.57, 10.91], [-5.98, 5.82, 12.1], [4.1, 3.23, 12.44], [1.6, 3.94, 12.79], [0.42, 1.58, 13.99], [2.9, 2.3, 14.33], [4.19, 4.56, 14.68], [1.62, 4.0, 15.88], [-7.08, 6.19, 16.22], [-4.54, 6.97, 16.49], [4.24, 4.57, 17.83], [-8.24, 5.28, 18.31], [1.93, 2.69, 18.24], [-0.93, 0.55, 6.62], [2.73, 5.98, 6.76], [-2.2, 3.41, 7.24], [0.21, 2.84, 8.32], [1.49, 5.09, 8.68], [3.94, 5.78, 8.99], [-2.19, 3.42, 10.22], [0.29, 4.16, 10.55], [1.57, 6.41, 10.91], [3.99, 5.82, 12.1], [-0.89, 3.23, 12.44], [-3.38, 3.94, 12.79], [1.6, 6.43, 14.01], [-2.07, 2.3, 14.36], [-0.78, 4.55, 14.67], [-3.37, 3.98, 15.87], [2.91, 6.19, 16.3], [-0.74, 2.1, 16.57], [-0.79, 4.58, 17.78], [1.63, 5.28, 18.38], [-3.1, 2.78, 18.35], [-2.19, 3.75, 29.22], [-3.23, 2.94, 27.4], [-2.18, 3.76, 25.61], [-3.22, 2.94, 23.88], [-2.16, 3.8, 22.16], [-3.12, 2.95, 20.62], [0.07, 4.06, 29.22], [-0.97, 3.24, 27.4], [0.07, 4.06, 25.61], [-0.96, 3.23, 23.84], [0.05, 4.09, 22.06], [-0.96, 3.26, 20.17], [0.89, 6.18, 29.22], [-0.15, 5.36, 27.4], [0.89, 6.18, 25.61], [-0.15, 5.36, 23.85], [0.86, 6.21, 22.04], [-0.13, 5.42, 20.19], [3.14, 6.48, 29.22], [2.11, 5.66, 27.4], [3.15, 6.48, 25.61], [2.09, 5.66, 23.85], [3.14, 6.47, 22.15], [2.18, 5.84, 20.31], [-0.76, 1.94, 29.22], [-1.8, 1.12, 27.4], [-0.75, 1.94, 25.61], [-1.78, 1.11, 23.83], [-0.77, 1.96, 21.99], [-1.79, 1.17, 20.14], [1.5, 2.24, 29.22], [0.46, 1.43, 27.4], [1.5, 2.24, 25.61], [0.46, 1.42, 23.82], [1.51, 2.26, 22.02], [0.46, 1.5, 20.2], [-5.05, 7.39, 29.22], [-6.09, 6.57, 27.4], [-5.05, 7.39, 25.61], [-6.08, 6.57, 23.82], [-5.03, 7.36, 21.98], [-6.12, 6.39, 20.26], [2.32, 4.36, 29.22], [1.28, 3.54, 27.4], [2.32, 4.36, 25.61], [1.29, 3.54, 23.83], [2.3, 4.4, 22.06], [1.19, 3.74, 20.3], [4.57, 4.66, 29.22], [3.54, 3.85, 27.4], [4.58, 4.67, 25.61], [3.54, 3.84, 23.81], [4.56, 4.65, 21.98], [3.4, 3.86, 20.18], [-8.13, 4.97, 29.22], [-3.01, 9.0, 27.4], [-8.12, 4.97, 25.61], [-3.0, 9.0, 23.82], [-8.12, 4.96, 21.98], [-3.12, 8.97, 20.07], [-5.87, 5.27, 29.22], [-6.91, 4.45, 27.4], [-5.87, 5.27, 25.61], [-6.92, 4.47, 23.82], [-5.84, 5.23, 22.01], [-6.95, 4.3, 20.1], [-3.62, 5.57, 29.22], [-4.66, 4.76, 27.4], [-3.61, 5.57, 25.61], [-4.65, 4.77, 23.84], [-3.6, 5.56, 21.98], [-4.57, 4.61, 20.05], [-2.8, 7.69, 29.22], [-3.83, 6.88, 27.4], [-2.79, 7.69, 25.61], [-3.84, 6.88, 23.78], [-2.81, 7.71, 22.05], [-4.37, 7.05, 19.11], [-0.54, 7.99, 29.22], [-1.58, 7.18, 27.4], [-0.54, 8.0, 25.61], [-1.59, 7.2, 23.86], [-0.52, 8.0, 22.11], [-1.49, 7.08, 20.51], [-4.44, 3.45, 29.22], [0.67, 7.48, 27.4], [-4.44, 3.45, 25.61], [0.68, 7.49, 23.83], [-4.44, 3.45, 22.12], [0.63, 7.37, 19.37], [-1.37, 5.87, 29.22], [-2.4, 5.06, 27.4], [-1.36, 5.88, 25.61], [-2.41, 5.07, 23.85], [-1.38, 5.86, 22.11], [-2.3, 5.01, 20.08]], "relaxed_positions_A": [[0.24, 5.39, 6.62], [-2.26, 5.98, 6.76], [-1.03, 8.25, 7.24], [-4.77, 2.84, 8.32], [-3.5, 5.09, 8.68], [-1.04, 5.78, 8.99], [-1.02, 8.27, 10.22], [-4.69, 4.16, 10.55], [-3.42, 6.41, 10.91], [-1.0, 5.82, 12.1], [0.28, 8.07, 12.44], [-2.21, 8.78, 12.79], [-3.37, 6.44, 13.97], [-0.87, 7.15, 14.36], [-5.75, 4.55, 14.68], [-2.16, 8.84, 15.9], [-2.04, 6.18, 16.19], [0.48, 6.96, 16.6], [-5.72, 4.66, 17.8], [-3.29, 5.35, 18.13], [-1.86, 7.45, 18.29], [-4.75, 5.39, 6.62], [-7.24, 5.98, 6.76], [2.79, 3.41, 7.24], [-3.6, 7.68, 8.32], [-8.48, 5.09, 8.68], [-6.02, 5.78, 8.99], [2.79, 3.42, 10.22], [5.28, 4.16, 10.55], [0.4, 1.57, 10.91], [-5.98, 5.82, 12.1], [4.1, 3.23, 12.44], [1.6, 3.94, 12.79], [0.43, 1.6, 14.01], [2.91, 2.31, 14.34], [4.22, 4.57, 14.69], [1.65, 4.03, 15.9], [-7.06, 6.2, 16.23], [-4.51, 6.99, 16.48], [4.31, 4.53, 17.83], [-8.17, 5.28, 18.33], [1.98, 2.7, 18.24], [-0.93, 0.55, 6.62], [2.73, 5.98, 6.76], [-2.2, 3.41, 7.24], [0.21, 2.84, 8.32], [1.49, 5.09, 8.68], [3.94, 5.78, 8.99], [-2.19, 3.42, 10.22], [0.29, 4.16, 10.55], [1.57, 6.41, 10.91], [3.99, 5.82, 12.1], [-0.89, 3.23, 12.44], [-3.38, 3.94, 12.79], [1.62, 6.44, 14.02], [-2.05, 2.31, 14.39], [-0.75, 4.54, 14.69], [-3.33, 3.99, 15.9], [2.93, 6.19, 16.31], [-0.73, 2.09, 16.65], [-0.71, 4.61, 17.8], [1.68, 5.28, 18.39], [-3.06, 2.8, 18.37], [-2.17, 3.76, 29.32], [-3.21, 2.95, 27.49], [-2.16, 3.76, 25.71], [-3.19, 2.95, 23.97], [-2.13, 3.8, 22.23], [-3.05, 2.94, 20.65], [0.09, 4.06, 29.32], [-0.95, 3.25, 27.49], [0.09, 4.07, 25.71], [-0.93, 3.24, 23.92], [0.08, 4.09, 22.11], [-0.92, 3.27, 20.14], [0.91, 6.18, 29.32], [-0.13, 5.37, 27.49], [0.92, 6.19, 25.71], [-0.13, 5.37, 23.92], [0.89, 6.21, 22.1], [-0.1, 5.43, 20.22], [3.16, 6.49, 29.32], [2.13, 5.67, 27.49], [3.17, 6.49, 25.71], [2.12, 5.66, 23.93], [3.16, 6.47, 22.22], [2.19, 5.86, 20.34], [-0.74, 1.94, 29.32], [-1.77, 1.13, 27.49], [-0.73, 1.95, 25.71], [-1.76, 1.12, 23.9], [-0.77, 1.98, 22.02], [-1.75, 1.16, 20.1], [1.52, 2.25, 29.32], [0.48, 1.43, 27.49], [1.52, 2.25, 25.71], [0.48, 1.44, 23.88], [1.52, 2.27, 22.08], [0.48, 1.52, 20.22], [-5.03, 7.4, 29.32], [-6.07, 6.58, 27.49], [-5.02, 7.4, 25.71], [-6.07, 6.58, 23.89], [-5.0, 7.37, 22.03], [-6.14, 6.4, 20.29], [2.34, 4.37, 29.32], [1.3, 3.55, 27.49], [2.35, 4.37, 25.71], [1.31, 3.55, 23.91], [2.32, 4.4, 22.11], [1.22, 3.71, 20.33], [4.6, 4.67, 29.32], [3.56, 3.86, 27.49], [4.6, 4.67, 25.71], [3.56, 3.85, 23.89], [4.58, 4.66, 22.02], [3.42, 3.87, 20.2], [-8.11, 4.97, 29.32], [-2.99, 9.0, 27.49], [-8.1, 4.98, 25.71], [-2.98, 9.02, 23.89], [-8.09, 4.98, 22.03], [-3.08, 8.95, 20.1], [-5.85, 5.28, 29.32], [-6.89, 4.46, 27.49], [-5.85, 5.28, 25.71], [-6.89, 4.47, 23.9], [-5.81, 5.22, 22.04], [-6.93, 4.29, 20.12], [-3.6, 5.58, 29.32], [-4.64, 4.76, 27.49], [-3.59, 5.58, 25.71], [-4.63, 4.77, 23.91], [-3.56, 5.56, 22.02], [-4.54, 4.58, 20.08], [-2.77, 7.7, 29.32], [-3.81, 6.88, 27.49], [-2.77, 7.7, 25.71], [-3.82, 6.88, 23.87], [-2.77, 7.72, 22.13], [-4.36, 7.04, 19.14], [-0.52, 8.0, 29.32], [-1.56, 7.19, 27.49], [-0.52, 8.0, 25.71], [-1.56, 7.2, 23.95], [-0.5, 7.99, 22.17], [-1.52, 7.09, 20.55], [-4.42, 3.46, 29.32], [0.7, 7.49, 27.49], [-4.42, 3.46, 25.71], [0.7, 7.49, 23.91], [-4.4, 3.44, 22.17], [0.64, 7.36, 19.37], [-1.34, 5.88, 29.32], [-2.38, 5.07, 27.49], [-1.34, 5.88, 25.71], [-2.39, 5.07, 23.93], [-1.36, 5.88, 22.17], [-2.27, 5.0, 20.07]], "largest_force_eV_per_A": 0.036}, "notes_on_the_results": {"warnings": ["The joined cell has rearranged, moving an atom of Be in Be by 1.3 Å, and another search could end elsewhere.", "The crystals have begun to react or mix, and the values include that. These atoms have lost at least half of their shortest bonds to their own crystal, and are bonded to the other: 1 Be of Be (from Be to Ni)."]}, "run_times": ["structure search with the learned potential PET-MAD and D3 (159 atoms): 506 s on 16 vCPUs (AMD EPYC).", "r²SCAN+rVV10 relaxation of a slab in our DFT code, 7 runs (63 to 159 atoms): 39 to 224 s each on 16 vCPUs (AMD EPYC).", "r²SCAN+rVV10 single point of a slab in our DFT code, 7 runs (63 to 159 atoms): 48 to 347 s each on 16 vCPUs (AMD EPYC, Intel Xeon)."]}